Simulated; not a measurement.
{"series": "The residual resistivity of CoSi (B20) with C between the sites", "what_changes": "their number", "about": "These values are gathered from the members' own records, and the series may have further members that aren't given here. A pair of members is compared in the methods that have both. The methods disagree on it if two put it in opposite orders, each by more than any stated margin, and it's otherwise too close to tell if one is within that margin. Signs are counted likewise. A percentage is null where the mean size is within the margin. Agreement between methods doesn't show that they're right.", "quantities": [{"quantity": "the residual resistivity, in µΩ·cm", "methods_and_checks": ["The Kubo–Greenwood formula on plane-wave DFT in VASP, with our own extrapolation from an added scattering rate η to none, in three random supercells of about 200 sites, with their atoms at rest after relaxations by a learned potential and then PBEsol. That potential alone chose the place between the sites. The cells' scatter leaves a value unsure by several per cent or more, in all the methods alike, so close members' order is unsure. We didn't calculate whether a crystal would hold so much disorder. We compared about 680 of our results with about 3 defects for each 100 sites, in PBEsol, with the dilute limit by another method and program, which they needn't match exactly. In hosts with ample carriers, about 530 defects with no spin gave a median of 0.99 times that limit, with four fifths between 0.78 and 1.22 times, and all between 0.3 and 2.5. Another 70 weak scatterers, whose limit is under 5 µΩ·cm, gave 0.8 to 2.3 times, and 34 that were run with spin 0.2 to 1.9. In semimetals and other hosts with few carriers, 46 gave 0.1 to 3.3 times. That leaves out the cases that we call unresolved and ten whose guests lay in another place, and no larger amount was compared. The functionals share these errors, so their spread is no bound on them. This method narrowly passed its lab check on crystals. r²SCAN (or PBEsol, for three with moments) was off by a factor of 1.32 on average, where our limit for passing is 1.35, against the measured residual resistivities of 21 crystals with 2 to 26% of vacancies or solutes. It gave 0.6 to 1.3 times the measured value, but 3.5 times for one nitride whose perfect crystal is unstable. It put in the right order all ten pairs that differ only in amount, and whose measured values differ by over 20%. None had interstitials or exchanged atoms, and none was of NiAl, TiN, Ru, Mo, Rh or Ir."], "members": [{"member": "3.1 for each 100 of all its sites", "note": "Its moments began parallel, and its electrons' spins never flip. Unaligned moments or spin–orbit coupling could raise the value. r²SCAN tends to overestimate metals' moments. The perfect crystal should give zero, but gives 310 µΩ·cm in PBEsol, 370 µΩ·cm in r²SCAN and 290 µΩ·cm in LDA, as the fit can take low transitions between a crystal's own bands for scattering. So the method may not resolve this value, which could be much too high. The perfect crystal has few or slow carriers, which so few k-points sample poorly, so with few or weak defects the value may be off severalfold. ", "PBEsol": 399.0, "r²SCAN": 428.0, "LDA": 395.0}, {"member": "6.2 for each 100 of all its sites", "note": "Its moments began parallel, and its electrons' spins never flip. Unaligned moments or spin–orbit coupling could raise the value. r²SCAN tends to overestimate metals' moments. Above about 300 µΩ·cm, localisation and the functionals' too small gaps matter, so the true value may be far higher. The perfect crystal should give zero, but gives 310 µΩ·cm in PBEsol, 370 µΩ·cm in r²SCAN and 290 µΩ·cm in LDA, as the fit can take low transitions between a crystal's own bands for scattering. But these cells' spectrum in PBEsol is flat on average up to 0.3 eV, and each method's value is within 10% of what its lowest 0.05 eV gives with no fit, so the fit probably doesn't err so here. The perfect crystal has few or slow carriers, which so few k-points sample poorly, so with few or weak defects the value may be off severalfold. A cell changed its shape by 3%, which a film's surroundings might not allow. A relaxation stopped early, with forces of up to 0.46 eV/Å and pressures of up to 0.5 GPa.", "PBEsol": 368.0, "r²SCAN": 405.0, "LDA": 364.0}, {"member": "12.0 for each 100 of all its sites", "note": "Its moments began parallel, and its electrons' spins never flip. Unaligned moments or spin–orbit coupling could raise the value. r²SCAN tends to overestimate metals' moments. Above about 300 µΩ·cm, localisation and the functionals' too small gaps matter, so the true value may be far higher. The perfect crystal should give zero, but gives 310 µΩ·cm in PBEsol, 370 µΩ·cm in r²SCAN and 290 µΩ·cm in LDA, as the fit can take low transitions between a crystal's own bands for scattering. But these cells' spectrum in PBEsol is flat on average up to 0.3 eV, and each method's value is within 10% of what its lowest 0.05 eV gives with no fit, so the fit probably doesn't err so here. The perfect crystal has few or slow carriers, which so few k-points sample poorly, so with few or weak defects the value may be off severalfold. In the relaxation up to 14% of a cell's atoms on sites moved by over 0.6 Å, so the lattice has partly rebuilt itself, and the name says only how it began. A cell changed its shape by 7%, which a film's surroundings might not allow. A relaxation stopped early, with forces of up to 0.37 eV/Å and pressures of up to 0.2 GPa.", "PBEsol": 316.0, "r²SCAN": 377.0, "LDA": 312.0}], "agreement": {"margin": 2.0, "all methods": {"on_each_member's_sign": {"agree": 3, "disagree": 0}, "on_each_pair's_order": {"agree": 3, "disagree": 0}}, "r²SCAN against PBEsol": {"on_each_member's_sign": {"agree": 3, "disagree": 0}, "on_each_pair's_order": {"agree": 3, "disagree": 0}, "mean_difference": 42.3, "mean_absolute_difference_as_percent_of_the_mean_size": 11.7, "mean_absolute_difference_in_changes_between_members_as_percent_of_their_mean_size": 38.6}, "LDA against PBEsol": {"on_each_member's_sign": {"agree": 3, "disagree": 0}, "on_each_pair's_order": {"agree": 3, "disagree": 0}, "mean_difference": -4.0, "mean_absolute_difference_as_percent_of_the_mean_size": 1.1, "mean_absolute_difference_in_changes_between_members_as_percent_of_their_mean_size": 0.0}}}]}